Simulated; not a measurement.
{"formula": "GeSCl", "space_group": "Cm", "property": "band gap", "method": {"name": "HSE06, without phonons or spin–orbit coupling, but for the values that name the coupling", "program": "dft", "known_error": "In our tests on 150 semiconductors to which it gave 1 to 4 eV, HSE06 missed the measured gap by 0.3 eV on average, and was up to about 1 eV too narrow in ionic ones."}, "notes": ["HSE06's band edges were sought on its k-mesh, at points where the ground state's bands lie at or near their edges, and where its own levels pointed to a narrower gap. So a place that symmetry doesn't fix is usually taken from those bands, and is only rough.", "Coordinates of k are in the reciprocal axes of the conventional cell."], "structure": {"cell": {"a": 12.937, "b": 3.519, "c": 7.007, "beta": 95.69}, "sites": [["Ge", "2a", 0, 0, 0], ["Ge", "2a", 0.2806, 0, 0.788], ["S", "2a", 0.372, 0, 0.0734], ["S", "2a", 0.6733, 0, 0.7512], ["Cl", "2a", 0.0791, 0, 0.2943], ["Cl", "2a", 0.3871, 0, 0.5725]], "relaxed_in": "r²SCAN+rVV10", "starting_structure": "a calculated one from the Alexandria database"}, "values": {"band_gap_eV": 2.42, "gap_type": "indirect", "valence_top_at": "near k = (0, 0.14, 0.5)", "conduction_bottom_at": "Γ", "least_direct_gap_eV": 2.64, "least_direct_gap_at": "zone-boundary point k = (0, 0, 0.5)", "band_gap_with_spin_orbit_eV": 2.41}, "ground_state": {"method": "r²SCAN+rVV10", "program": "dft", "energy_above_hull_meV_per_atom": 48, "band_gap_eV": 1.82, "magnetic_order": "none"}, "notes_on_the_results": {"notes": ["The gap with spin–orbit coupling is HSE06's, less the 0.01 eV that the coupling takes from the gap in r²SCAN on this structure."]}, "run_times": {"this_property": ["HSE06 single point with band energies (6 atoms, 80 k-points, bands at 3 k-points): 36 s on 16 vCPUs (Intel Xeon).", "r²SCAN single point, 2 runs (6 atoms): 11 s (80 k-points) and 17 s (270 k-points) on 4 vCPUs (Intel Xeon).", "r²SCAN single point with band energies, 2 runs (6 atoms, 80 k-points): 11 s (bands at 18 k-points) and 29 s (bands at 113 k-points) on 4 vCPUs (Intel Xeon).", "r²SCAN+SOC single point with band energies (6 atoms, 80 k-points, with a search for the band edges over many further k-points): 25 s on 16 vCPUs (Intel Xeon).", "Together these used 21 vCPU-minutes.", "Of these, the runs added for a study of the band edges with spin–orbit coupling (methods run: r²SCAN, r²SCAN+SOC) used 11 vCPU-minutes.", "A calculation may also rest on runs that weren't added for it."]}}